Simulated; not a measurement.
{"formula": "Zr3O2", "space_group": "R-3c", "property": "core-level shift in X-ray photoemission", "of": {"line": "Zr 3d", "reference": "zirconium, in space group 194"}, "method": {"name": "r²SCAN without spin–orbit coupling, with a core electron lifted to the Fermi level on one atom in a supercell of 40 atoms, and the valence electrons relaxed (ΔSCF). Our own script subtracts the reference crystal's result", "program": "VASP 6.6.1", "known_error": "In our tests on 43 lines of metals it missed the measured shifts by 0.3 eV on average, and Pd's and Pt's in intermetallics were about 0.6 too high."}, "notes": ["A positive shift is a higher binding energy than the reference's. The initial-state part is from the level's depth in the ground state, and the screening part is positive where the hole is screened less well than in the reference. Satellites, vibrations and surfaces are left out.", "The level's depth is from the crystal's own cell, and the screening part from two runs of the supercell with the same settings, with the hole and without. There the hole's atom is a species of its own, and the others may have softer PAW files.", "The reference was calculated at its measured structure."], "values": {"binding_energy_from_the_fermi_level_eV": 179.52, "binding_energy_shift_eV": 0.72, "initial_state_part_eV": 0.56, "screening_part_eV": 0.16, "counted_from": "the Fermi level", "reference_counted_from": "the Fermi level"}, "structure": {"cell": {"a": 5.603, "c": 15.866}, "sites": [["Zr", "18e", 0.3312, 0, 0.25], ["O", "12c", 0, 0, 0.1627]], "relaxed_in": "r²SCAN", "starting_structure": "a calculated one from the Alexandria database"}, "ground_state": {"method": "r²SCAN", "program": "our DFT code", "energy_above_hull_meV_per_atom": 64, "magnetic_order": "none"}, "run_times": {"this_property": ["VASP, r²SCAN ground state with its core levels, 2 runs: 45 s (2 atoms, 5,733 k-points) and 2.4 min (10 atoms, 9×9×9 k-mesh) on 16 vCPUs (AMD EPYC).", "VASP, r²SCAN ΔSCF core-level binding energy from a ground state and a core-hole run, 2 runs: 8.9 min (40 atoms, 50 k-points) and 9.2 min (36 atoms, 48 k-points) on 16 vCPUs (AMD EPYC).", "Together these used 5.7 vCPU-hours.", "Its runs, timed or not, include those on its reference."]}}